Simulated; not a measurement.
{"property": "core-level binding energies and their shifts (XPS)", "surface": "bare W(110)", "species": "WCl5 (tungsten pentachloride), after a reaction on the surface. It is split into Cl3W (bonded to the surface's W) and 2 × Cl (bonded to the surface's W). Within the adsorbate 2 W–Cl bonds opened.", "structure_from": "r²SCAN+rVV10 in our DFT code relaxed it, after a search with a learned potential. That search was for the whole adsorbate and met this product on the way, so other products may lie lower, and the barrier to it wasn't calculated. In that functional it lies at -7.17 eV from the clean slab and the free adsorbate.", "series": ["Core levels of the products of the adsorption of compounds of W on bare W(110), changing the ligands", "Core levels of the products of the adsorption of the compounds MCl5 on bare W(110), changing the central atom M", "Core levels of the products of the adsorption of WCl5 on the close-packed faces of bare metals, changing the metal", "Core levels of the products of the adsorption of WCl5 on the metals, nitrides and oxides that meet in selective deposition, changing the surface"], "slab": "The slab was cut from the bulk crystal, with 4 atomic layers. The lowest 2 are held at the bulk's places. Here its cell has 65 W and 5 Cl in all, on 1.13 nm², which makes 0.88 of the added species per nm².", "definition": "A binding energy is the energy that takes one electron out of that atom's core shell, with the other electrons relaxed and the nuclei held, as in the main line of an X-ray photoelectron spectrum (XPS). It counts from the Fermi level. For a shift from a gas, the clean face's work function is added. A shift is this line less the other, so that a positive one is a higher binding energy. Its initial-state part is the change in the depth of the shell's Kohn–Sham level without a hole, and its final-state part is the rest, which is negative where the hole is better screened. Satellites, multiplets and vibrations are left out.", "method": "Plane-wave PAW DFT in VASP 6.6.1, in r²SCAN, RPBE and PBEsol, all on that one structure, with a cutoff of 450 eV, real-space projectors, Gaussian smearing of 0.15 eV, a Γ-centred 3×3 mesh, and the Coulomb kernel cut off across the vacuum. The PAW files are W_sv_GW and Cl_GW. Each energy is the difference of two self-consistent total energies, with and without the hole (ΔSCF). The hole is spherical and has no spin, and the rest of the core is frozen. The runs have no spin. The electron goes to the Fermi level. Our own classical correction, for a charge and its mirror image with the calculated dipole, takes out the repulsion of the hole's periodic images. Charges are Bader's, from critic2, and count the hole's own. They're only a rough guide to a shift, since a hole makes its atom's basin swell, and the border between two atoms of one element moves easily. So a species' gain of Bader electrons overstates what the hole draws from the slab, most of all where its atom is bonded to the surface. A bond here is a distance within about 0.4 Å of the sum of two covalent radii.", "scale": "The calculation gives only differences, so each functional is made to match one measured line of each element, which no shift depends on: W 4f7/2 at 31.4 eV from the Fermi level in tungsten (as given by the X-Ray Data Booklet); Cl 2p3/2 at 207.39 eV in HCl gas (as given by Beach, 1985).", "known_errors": "Our lab check was on faces of metals, clean and with atoms or small molecules. r²SCAN missed 19 measured shifts of the substrate's own top atoms by 0.07 eV on average, or 20% of their mean size (RPBE by 0.06 eV and PBEsol by 0.06 eV), and by 0.1 at most, and had the right sign in 15 of the 15 of 0.2 eV or more. It missed 34 binding energies by 0.20 eV on average, or 0.05% (RPBE by 0.26 eV and PBEsol by 0.27 eV), and by 0.7 at most. In a change of those from one species or surface to another it missed by 0.29 eV, or 23% of the changes' mean size. That met our own marks. It had no case like this one, with such a species on this sort of substrate, so these values' errors may be larger. A transition metal's own line in a compound is less sure: r²SCAN missed 6 measured shifts of Ti, Cr, Fe and Co between gases by 0.45 eV on average, or 18% (HSE06 by 0.30 eV). On the molecules by which we chose the PAW files, r²SCAN's shifts differed on average from those of all-electron PySCF, whose whole core relaxes, by 0.07 eV for W (1%; 4 molecules; 0.03 eV in the final-state part alone) and 0.09 eV for Cl (3%; 7 molecules; 0.03 eV in the final-state part alone). In tests on Al, Cu or Ru, a line moved by 0.02 eV on average and 0.07 at most with the holes twice as far apart, at the same coverage (6 holes, in PBEsol); by 0.01 eV on average and 0.02 at most with a finer k-mesh (6 holes, in PBEsol); by 0.04 eV on average and 0.14 at most with a cutoff of 600 eV and exact projectors (6 holes, in r²SCAN). At the top of a tall species the holes' distance moved one by 0.11 eV. No thicker slab of a metal was tested. No shift of a surface species from a free molecule was checked against measurements, and such a one also has the error of the face's vacuum level. The lines are for this coverage, and include the field of the species in the other cells. In three PBEsol tests outside metals, a quarter of the coverage moved a line by 0.14 to 0.37 eV, or 14 to 27% of the species' change to the vacuum level. A line also depends on its structure: bonds 0.02 Å shorter moved one molecule's Hf 4f by 0.22 eV.", "substrate": {"about": "Its own lines are of a hole in a supercell of 64 atoms of the bulk crystal, at the slab's calculated lattice. The scales' crystals have lattices of their own, so even a pure metal's line can differ a little from the one that sets its scale.", "binding_energy_eV": {"W 4f7/2": {"r²SCAN": 31.39, "RPBE": 31.39, "PBEsol": 31.39}}, "clean_face's_work_function_eV": {"r²SCAN": 4.92, "RPBE": 4.68, "PBEsol": 4.92}, "work_function_with_the_species_in_r²SCAN_eV": 5.1}, "lines": [{"line": "W 4f7/2", "atom": "W1", "which_is": "W in Cl3W, bonded to 3 Cl, and to 3 W of the surface", "atoms_like_it_with_itself": 1, "bond_lengths_ang": {"Cl": [2.32, 2.35, 2.55], "surface W": [2.52, 2.6, 2.81]}, "height_over_the_clean_face's_outermost_heavy_atom_ang": 2.1, "binding_energy_eV": {"r²SCAN": 31.43, "RPBE": 31.4, "PBEsol": 31.41}, "shifts": [{"from": "the substrate's own line", "eV": {"r²SCAN": 0.04, "RPBE": 0.01, "PBEsol": 0.02}, "initial-state_part_in_r²SCAN_eV": 0.37, "final-state_part_in_r²SCAN_eV": -0.33}, {"from": "free WF6's W bonded to 6 F", "eV": {"r²SCAN": -9.52, "RPBE": -9.1, "PBEsol": -8.85}, "initial-state_part_in_r²SCAN_eV": -5.1, "final-state_part_in_r²SCAN_eV": -4.42}], "in_r²SCAN": {"bader_charge_without_and_with_the_hole_e": [0.83, 0.4], "species'_gain_of_bader_electrons_with_the_hole": 1.31, "correction_for_the_hole's_images_already_included_eV": 0.0}}, {"line": "Cl 2p3/2", "atom": "Cl2", "which_is": "Cl, bonded to 3 W of the surface", "atoms_like_it_with_itself": 2, "bond_lengths_ang": {"surface W": [2.48, 2.58, 2.59]}, "height_over_the_clean_face's_outermost_heavy_atom_ang": 2.0, "binding_energy_eV": {"r²SCAN": 199.5, "RPBE": 199.54, "PBEsol": 199.57}, "shifts": [{"from": "free HCl's Cl bonded to H", "eV": {"r²SCAN": -2.98, "RPBE": -3.16, "PBEsol": -2.91}, "initial-state_part_in_r²SCAN_eV": 1.45, "final-state_part_in_r²SCAN_eV": -4.43}], "in_r²SCAN": {"bader_charge_without_and_with_the_hole_e": [-0.62, -0.11], "species'_gain_of_bader_electrons_with_the_hole": 0.54, "correction_for_the_hole's_images_already_included_eV": 0.0}}, {"line": "Cl 2p3/2", "atom": "Cl3", "which_is": "Cl in Cl3W, bonded to W, and to 2 W of the surface", "atoms_like_it_with_itself": 1, "bond_lengths_ang": {"W": [2.55], "surface W": [2.53, 2.62]}, "height_over_the_clean_face's_outermost_heavy_atom_ang": 2.1, "binding_energy_eV": {"r²SCAN": 199.51, "RPBE": 199.55, "PBEsol": 199.59}, "shifts": [{"from": "free HCl's Cl bonded to H", "eV": {"r²SCAN": -2.96, "RPBE": -3.15, "PBEsol": -2.89}, "initial-state_part_in_r²SCAN_eV": 1.54, "final-state_part_in_r²SCAN_eV": -4.5}], "in_r²SCAN": {"bader_charge_without_and_with_the_hole_e": [-0.61, -0.11], "species'_gain_of_bader_electrons_with_the_hole": 0.66, "correction_for_the_hole's_images_already_included_eV": 0.0}}, {"line": "Cl 2p3/2", "atom": "Cl4", "which_is": "Cl in Cl3W, bonded to W, and to W of the surface", "atoms_like_it_with_itself": 1, "bond_lengths_ang": {"W": [2.35], "surface W": [2.52]}, "height_over_the_clean_face's_outermost_heavy_atom_ang": 2.6, "binding_energy_eV": {"r²SCAN": 199.05, "RPBE": 199.11, "PBEsol": 199.14}, "shifts": [{"from": "free HCl's Cl bonded to H", "eV": {"r²SCAN": -3.43, "RPBE": -3.6, "PBEsol": -3.33}, "initial-state_part_in_r²SCAN_eV": 0.88, "final-state_part_in_r²SCAN_eV": -4.31}], "in_r²SCAN": {"bader_charge_without_and_with_the_hole_e": [-0.56, -0.05], "species'_gain_of_bader_electrons_with_the_hole": 0.73, "correction_for_the_hole's_images_already_included_eV": -0.01}}, {"line": "Cl 2p3/2", "atom": "Cl5", "which_is": "Cl in Cl3W, bonded to W", "atoms_like_it_with_itself": 1, "bond_lengths_ang": {"W": [2.32]}, "height_over_the_clean_face's_outermost_heavy_atom_ang": 4.0, "binding_energy_eV": {"r²SCAN": 197.82, "RPBE": 197.92, "PBEsol": 197.92}, "shifts": [{"from": "free HCl's Cl bonded to H", "eV": {"r²SCAN": -4.65, "RPBE": -4.79, "PBEsol": -4.55}, "initial-state_part_in_r²SCAN_eV": -0.78, "final-state_part_in_r²SCAN_eV": -3.87}], "in_r²SCAN": {"bader_charge_without_and_with_the_hole_e": [-0.58, 0.0], "species'_gain_of_bader_electrons_with_the_hole": 0.86, "correction_for_the_hole's_images_already_included_eV": -0.07}}, {"line": "W 4f7/2", "atom": "W6", "which_is": "surface W bonded to 10 W, and to W and Cl of the species", "atoms_like_it_with_itself": 2, "bond_lengths_ang": {"W": "2.65 to 3.22", "species W": [2.6], "species Cl": [2.62]}, "height_over_the_clean_face's_outermost_heavy_atom_ang": 0.0, "binding_energy_eV": {"r²SCAN": 31.18, "RPBE": 31.18, "PBEsol": 31.19}, "shifts": [{"from": "the substrate's own line", "eV": {"r²SCAN": -0.21, "RPBE": -0.21, "PBEsol": -0.21}, "initial-state_part_in_r²SCAN_eV": -0.15, "final-state_part_in_r²SCAN_eV": -0.06}], "in_r²SCAN": {"bader_charge_without_and_with_the_hole_e": [0.09, -0.52], "range_of_the_like_atoms'_initial-state_shifts_from_this_one_eV": [0.0, 0.26], "correction_for_the_hole's_images_already_included_eV": 0.0}}, {"line": "W 4f7/2", "atom": "W7", "which_is": "surface W bonded to 10 W, and to Cl of the species", "atoms_like_it_with_itself": 7, "bond_lengths_ang": {"W": "2.69 to 3.17", "species Cl": [2.59]}, "height_over_the_clean_face's_outermost_heavy_atom_ang": 0.0, "binding_energy_eV": {"r²SCAN": 31.2, "RPBE": 31.2, "PBEsol": 31.22}, "shifts": [{"from": "the substrate's own line", "eV": {"r²SCAN": -0.19, "RPBE": -0.19, "PBEsol": -0.18}, "initial-state_part_in_r²SCAN_eV": 0.02, "final-state_part_in_r²SCAN_eV": -0.21}], "in_r²SCAN": {"bader_charge_without_and_with_the_hole_e": [0.12, -0.44], "range_of_the_like_atoms'_initial-state_shifts_from_this_one_eV": [-0.03, 0.14], "correction_for_the_hole's_images_already_included_eV": 0.0}}, {"line": "W 4f7/2", "atom": "W8", "which_is": "surface W bonded to 10 W, and to W of the species", "atoms_like_it_with_itself": 1, "bond_lengths_ang": {"W": "2.69 to 3.20", "species W": [2.52]}, "height_over_the_clean_face's_outermost_heavy_atom_ang": 0.0, "binding_energy_eV": {"r²SCAN": 30.98, "RPBE": 30.99, "PBEsol": 31.0}, "shifts": [{"from": "the substrate's own line", "eV": {"r²SCAN": -0.41, "RPBE": -0.41, "PBEsol": -0.4}, "initial-state_part_in_r²SCAN_eV": -0.37, "final-state_part_in_r²SCAN_eV": -0.04}], "in_r²SCAN": {"bader_charge_without_and_with_the_hole_e": [0.09, -0.56], "correction_for_the_hole's_images_already_included_eV": 0.0}}], "agreement_of_the_functionals": {"shifts_whose_sign_they_agree_on": 8, "shifts_whose_sign_they_disagree_on": 0, "other_shifts_within_0.1_eV_of_zero_in_one_or_more": 1, "their_mean_span": "0.20 eV, or 7% of the shifts' mean size"}, "clean_face's_top_atoms'_binding_energies_in_r²SCAN_eV": ["W bonded to 10 W, 0.0 Å deep: 31.16", "W bonded to 14 W, 2.2 Å deep: 31.40"], "structure": {"about": "In Å, with z along the outward normal. The atoms with lines are numbered, and the rest of the species and the slab's nearest atoms follow.", "cell_ang": [[10.951, 0.0, 0.0], [-3.65, 10.325, 0.0], [0.0, 0.0, 21.0]], "atoms": ["W1 0.00 0.00 0.00", "Cl2 -5.41 0.29 -0.11", "Cl3 -1.39 -2.13 0.06", "Cl4 0.74 2.16 0.56", "Cl5 1.00 -0.90 1.89", "W6 -1.47 -0.59 -2.06", "W7 -5.08 1.99 -2.04", "W8 1.37 -0.59 -2.03", "Cl -2.05 3.72 -0.14", "W -3.30 4.59 -2.04", "W -4.16 -0.63 -2.05", "W 0.47 1.98 -1.94", "W -0.46 -3.22 -2.04", "W -6.89 -0.61 -2.02", "W -2.28 1.93 -1.99", "W -0.49 4.58 -2.02", "W -5.97 0.68 -4.22", "W -5.97 4.53 -2.07", "W 2.24 0.70 -4.24", "W -2.35 -1.91 -4.25", "W -4.14 3.27 -4.22", "W -0.49 0.69 -4.23", "W 2.25 -3.17 -2.07", "W -7.81 2.01 -2.10", "W 0.39 -1.91 -4.23", "W -3.29 -3.18 -2.09", "W -3.24 0.68 -4.22", "W 3.13 -1.90 -4.24", "W -6.88 3.27 -4.23"]}, "run_times": ["the ground state of a slab in VASP, in PBEsol and then RPBE and then r²SCAN (70 atoms): 5,823 s on 16 vCPUs (AMD EPYC).", "a core hole of a slab in VASP, in PBEsol and then RPBE and then r²SCAN, 8 runs (70 atoms): 3,534 to 14,312 s each on 16 vCPUs (AMD EPYC)."]}